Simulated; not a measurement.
{"formula": "Mg2Ag7Sn2", "space_group": "C2/m", "property": "optical response and colour of a metal", "method": {"name": "r²SCAN", "program": "dft", "known_error": "In our tests on 21 metals, its reflectance near 633 nm missed the measured one by 4 percentage points in the median, but by 19 to 28 in copper, TiN and AuAl₂, and in an earlier test by 38 in VN."}, "notes": ["The spectrum is that of independent particles, without local fields or spin–orbit coupling. The free electrons' damping isn't calculated, but taken as 0.1 eV. The transitions between bands are smeared by 0.1 eV, and their lifetimes, which would smooth peaks and dips, are left out.", "A reflectance is a flat surface's at normal incidence, and the colour is that of its mirror reflection in daylight. They and ε are means over polarisations. The film is free-standing and has that mean ε, and the sunlight is AM1.5G. The sphere is far smaller than the wavelength, and a value for a range is a mean over photon energy.", "r²SCAN puts the filled d bands of Ag too high, so any transitions from them begin too low, in a true metal by some tenths of an eV.", "The lowest plasmon is taken as the first energy at which ε₁ rises through zero with an ε₂ under 2, or under 5 if that zero is sharp. The strongest peak of energy loss can lie far higher. Over 8 eV ε₁ often grazes zero, so the plasmon can be many eV wide, and another zero could have counted. Its energy hasn't been tested against measurement.", "The remaining notes are on the crystal's structure and ground state.", "r²SCAN puts grey tin, the reference for Sn, about 0.1 eV per atom too far below white tin, the metal (against the real difference in Mehl et al., arXiv:2010.07168). So a metal's formation energy can be about 0.1 eV too high for each Sn atom, as our fit to measured intermetallics also finds, with a wide scatter. That changes its energy above the hull only where elemental Sn is a competing phase."], "structure": {"cell": {"a": 9.82, "b": 9.635, "c": 5.079, "beta": 116.44}, "sites": [["Mg", "4g", 0, 0.2233, 0], ["Ag", "2c", 0, 0, 0.5], ["Ag", "4i", 0.4094, 0, 0.6803], ["Ag", "8j", 0.1656, 0.2441, 0.6573], ["Sn", "4i", 0.257, 0, 0.0448]], "relaxed_in": "r²SCAN", "starting_structure": "a calculated one from the Alexandria database"}, "values": {"unscreened_plasma_energy_of_free_electrons_eV": 5.63, "least_unscreened_plasma_energy_over_polarisations_eV": 4.65, "polarisation_of_plasmon_and_onset": "in the direction in which the crystal conducts best", "lowest_plasmon_eV": 8.88, "interband_onset_eV": null, "reflectance_percent": {"450 nm": 67, "550 nm": 64, "633 nm": 68, "650 nm": 68}, "permittivity_at_633_nm": {"ε1": -13, "ε2": 20}, "interband_ε2": {"0.5 eV": 68, "0.75 eV": 44, "1 eV": 39, "1.25 eV": 32, "1.5 eV": 24, "2 eV": 19, "3 eV": 9.5, "5 eV": 3.1}, "plasmonic_quality_−ε1/ε2_at_633_nm": 0.63, "colour_CIELAB": {"L*": 85, "a*": 2, "b*": -1, "C*": 2}, "sunlight_absorbed_by_an_opaque_piece_percent": 29, "daylight_through_a_10_nm_film_percent": 23, "width_of_hyperbolic_range_eV": 0.0, "absorption_of_a_small_sphere_in_water_um2_per_um3": {"400 to 700 nm": 15, "700 to 1350 nm": 4.0}, "mean_interband_ε2_from_800_to_2500_nm": 39}, "ground_state": {"method": "r²SCAN", "program": "dft", "energy_above_hull_meV_per_atom": 74, "magnetic_order": "none"}, "notes_on_the_results": {"notes": ["The free electrons' plasma energy is 5.63 eV (6.3 along b, 5.8 at 58° from c and 4.7 at 31° from a). The plasmon is given for light polarised in the direction in which the crystal conducts best. With the transitions between bands, the lowest plasmon lies at 8.88 eV, where that polarisation's ε₁ rises through zero and ε₂, with the free electrons' part, is 1.7.", "For light polarised in the direction in which the crystal conducts best, the ε₂ of the transitions between bands is already over 1 at 0.3 eV, the lowest energy that is looked at, so no onset is given. A clear window, in which it stays under 1 just above the plasmon, is looked for only where the plasmon lies under 5 eV.", "At 633 nm, by axis, ε is −18 + 19i along b, −11 + 27i at 4° from a and −8.3 + 14i nearly perpendicular to the ab plane. Depending on the polarisation, the reflectance runs from 62 to 74%, a contrast of 12 points.", "The absorption of a small sphere of it in water has no strong, clear peak between 0.5 and 5 eV, but rises to 155 μm² per μm³ by 5 eV. The sphere's plasmon needs ε₁ near −3.5 and a small ε₂."]}, "run_times": {"this_property": ["r²SCAN single point with independent-particle optics (11 atoms, 320 k-points, 155 bands, k·p interpolation between the k-points): 38 s on 16 vCPUs (AMD EPYC)."]}}